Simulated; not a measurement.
{"formula": "Y4Mg3Fe2", "space_group": "P2/m", "property": "plasma frequency and Fermi velocity", "method": {"name": "r²SCAN", "program": "The DFT code and BoltzTraP2 26.3.1", "known_error": "In our tests on 28 metals, its plasma frequencies missed the measured ones by 13% in the median and were mostly too high, most of all in the magnets Fe and FeSn, at 1.7 and 2.6 times the measured."}, "notes": ["BoltzTraP2 interpolated the bands from 1872 irreducible k-points. The sums over the Fermi surface are at 300 K, without spin–orbit coupling. The plasma frequency is Drude's, unscreened. All electrons are taken to have one mean free path λ, which isn't calculated. Correlations that make electrons heavier are left out.", "These are the figures of the magnetic order that is given, and can change much with that order.", "The remaining notes are on the crystal's structure and ground state.", "r²SCAN puts the magnetic metals Cr, Fe and Co too low in energy beside many of their compounds, so one that has been made can seem unstable, most of all where that element is among its competing phases.", "r²SCAN can give a metal moments that are too large, or that the real one lacks, and can choose the wrong order."], "structure": {"cell": {"a": 7.581, "b": 3.79, "c": 8.232, "beta": 109.67}, "sites": [["Y", "2m", 0.0926, 0, 0.7248], ["Y", "2m", 0.3912, 0, 0.1859], ["Mg", "1b", 0, 0.5, 0], ["Mg", "2n", 0.2911, 0.5, 0.5037], ["Fe", "2n", 0.3602, 0.5, 0.9016]], "relaxed_in": "r²SCAN", "starting_structure": "a calculated one from the Open Quantum Materials Database"}, "values": {"plasma_frequency_eV": 2.78, "rms_fermi_velocity_1e5_m_per_s": 3.12, "resistivity_times_mean_free_path_1e-16_ohm_m2": 22.3, "lowest_plasma_frequency_eV": 2.34, "highest_plasma_frequency_eV": 3.01, "resistivity_times_mean_free_path_along_best_axis_1e-16_ohm_m2": 19.9, "resistivity_times_mean_free_path_along_worst_axis_1e-16_ohm_m2": 27.8, "spin_polarisation_of_current_percent": 36}, "ground_state": {"method": "r²SCAN", "program": "dft", "energy_above_hull_meV_per_atom": 77, "magnetic_order": "ferromagnetic"}, "notes_on_the_results": {"notes": ["The plasma frequency is 3.01 eV along b, 2.94 at 3° from [101] and 2.34 at 8° from [10−1], with a root mean square of 2.78.", "The resistivity times λ is 19.9 × 10⁻¹⁶ Ω m² at 7° from [101], 20.7 along b and 27.8 at 12° from [10−1], with a harmonic mean of 22.3.", "The mean plasma frequency is 2.29 eV for the majority spin and 1.58 eV for the minority spin, which add in squares. In these sums the two spins have 0.33 and 0.42 states per eV and atom, with root-mean-square velocities of 3.87 and 2.37 × 10⁵ m/s. With one relaxation time, the current's spin polarisation is 36%, in favour of the majority spin."]}, "run_times": {"this_property": ["r²SCAN single point with band energies, 9 runs (9 atoms, 420 k-points, spin-polarised): from 29 s (bands at 100 k-points) to 50 s (bands at 624 k-points) on 16 vCPUs (AMD EPYC), summing to 5.9 min.", "BoltzTraP2, band interpolation and Boltzmann transport, 4 runs (9 atoms, 14 bands): from 4 s (100 irreducible k-points) to 13 s (1,872 irreducible k-points) on 4 vCPUs (AMD EPYC), summing to 27 s.", "Together these used 96 vCPU-minutes."]}}